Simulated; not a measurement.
{"series": "Joins of Mo(110) and W(110)", "what_changes": "the share of the two first planes' atoms that have changed places", "about": "These values are gathered from the members' own records, and the series may have further members that aren't given here. A pair of members is compared in the methods that have both. The methods disagree on it if two put it in opposite orders, each by more than any stated margin, and it's otherwise too close to tell if one is within that margin. Signs are counted likewise. A percentage is null where the mean size is within the margin. Agreement between methods doesn't show that they're right.", "quantities": [{"quantity": "the specific resistance at 300 K, in fΩ m²", "methods_and_checks": ["Landauer transmission at zero bias between perfect leads, by plane-wave DFT, with every method on one structure. The value is 1/G − (1/G₁ + 1/G₂)/2, where G₁ and G₂ are the ballistic conductances of the two leads alone. This method missed its lab check. On sharp joins of 27 pairs of elemental metals, the main method differed from the resistances measured in cold, mostly sputtered multilayers by a factor of 1.8 on average, with 16 too high, and several off by over threefold. A magnet counted by a quarter of the sum of its two spins' resistances. Without the 4 pairs that mix most in those samples the mean factor was 1.6. Where two pairs' measurements differ by over 75%, it ordered them rightly 83% of the time. Through a layer of h-BN it was many orders of magnitude under the one measurement, whose transferred sheet may not have been in clean contact. We found no usable measurement for a conducting liner, a residue or a compound's join."], "members": [{"member": "none", "note": "4:4 cells of Mo:W, with their closest rows 0° apart and strains of up to 0.3%.", "r²SCAN": 0.287, "PBEsol": 0.257, "LAK": 0.387, "PBEsol+SOC": 0.365}, {"member": "about 25%", "note": "8:8 cells of Mo:W, with their closest rows 0° apart and strains of up to 0.3%. Other samples, in r²SCAN: 0.282 (0.01 J/m² higher) and 0.282 (0.01 J/m² higher).", "r²SCAN": 0.287, "PBEsol": 0.254, "LAK": 0.394, "PBEsol+SOC": 0.338}, {"member": "about 50%", "note": "8:8 cells of Mo:W, with their closest rows 0° apart and strains of up to 0.3%. Other samples, in r²SCAN: 0.277 (0.00 J/m² higher) and 0.277 (0.00 J/m² higher).", "r²SCAN": 0.278, "PBEsol": 0.247, "LAK": 0.383, "PBEsol+SOC": 0.326}], "agreement": {"margin": 0.02, "all methods": {"on_each_member's_sign": {"agree": 3, "disagree": 0}, "on_each_pair's_order": {"agree": 0, "disagree": 0, "too_close_to_tell": 3}}, "PBEsol against r²SCAN": {"on_each_member's_sign": {"agree": 3, "disagree": 0}, "on_each_pair's_order": {"agree": 0, "disagree": 0, "too_close_to_tell": 3}, "mean_difference": -0.0313, "mean_absolute_difference_as_percent_of_the_mean_size": 11.0, "mean_absolute_difference_in_changes_between_members_as_percent_of_their_mean_size": null}, "LAK against r²SCAN": {"on_each_member's_sign": {"agree": 3, "disagree": 0}, "on_each_pair's_order": {"agree": 0, "disagree": 0, "too_close_to_tell": 3}, "mean_difference": 0.104, "mean_absolute_difference_as_percent_of_the_mean_size": 36.6, "mean_absolute_difference_in_changes_between_members_as_percent_of_their_mean_size": null}, "PBEsol+SOC against r²SCAN": {"on_each_member's_sign": {"agree": 3, "disagree": 0}, "on_each_pair's_order": {"agree": 0, "disagree": 0, "too_close_to_tell": 3}, "mean_difference": 0.059, "mean_absolute_difference_as_percent_of_the_mean_size": 20.8, "mean_absolute_difference_in_changes_between_members_as_percent_of_their_mean_size": null}}}, {"quantity": "the work of adhesion (the least, where several interfaces were parted), in J/m²", "methods_and_checks": ["Plane-wave DFT, at 0 K, with the other methods as single points. Works of adhesion missed our lab check, on 12 similar pairs, nearly all with Cu. Clean cells at 0 K differed from the measurements, most of which were made hot, by 99% of their size on average (10 too high)."], "members": [{"member": "none", "note": "4:4 cells of Mo:W, with their closest rows 0° apart and strains of up to 0.3%.", "r²SCAN": 6.59, "PBEsol": 6.74, "RPBE": 5.77}, {"member": "about 25%", "note": "8:8 cells of Mo:W, with their closest rows 0° apart and strains of up to 0.3%.", "r²SCAN": 6.6, "PBEsol": 6.75, "RPBE": 5.78}, {"member": "about 50%", "note": "8:8 cells of Mo:W, with their closest rows 0° apart and strains of up to 0.3%.", "r²SCAN": 6.6, "PBEsol": 6.75, "RPBE": 5.78}], "agreement": {"margin": 0.05, "all methods": {"on_each_member's_sign": {"agree": 3, "disagree": 0}, "on_each_pair's_order": {"agree": 0, "disagree": 0, "too_close_to_tell": 3}}, "PBEsol against r²SCAN": {"on_each_member's_sign": {"agree": 3, "disagree": 0}, "on_each_pair's_order": {"agree": 0, "disagree": 0, "too_close_to_tell": 3}, "mean_difference": 0.15, "mean_absolute_difference_as_percent_of_the_mean_size": 2.3, "mean_absolute_difference_in_changes_between_members_as_percent_of_their_mean_size": null}, "RPBE against r²SCAN": {"on_each_member's_sign": {"agree": 3, "disagree": 0}, "on_each_pair's_order": {"agree": 0, "disagree": 0, "too_close_to_tell": 3}, "mean_difference": -0.82, "mean_absolute_difference_as_percent_of_the_mean_size": 12.4, "mean_absolute_difference_in_changes_between_members_as_percent_of_their_mean_size": null}}}]}